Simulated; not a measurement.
{"formula": "EuThGe2O7", "space_group": "C2", "property": "band gap", "method": {"name": "HSE06, without phonons or spin–orbit coupling", "program": "our DFT code", "known_error": "In our tests on three rock-salt chalcogenides of divalent europium, HSE06's gap was 1 to 1.5 eV narrower than the measured one, and we have no test on its other compounds."}, "notes": ["With divalent europium this gap depends on the code: VASP's is usually about 0.3 eV narrower than our DFT code's.", "HSE06 with spin–orbit coupling isn't set up here for magnets.", "Spin–orbit coupling, which is left out, may change this gap.", "Coordinates of k are in the reciprocal axes of the conventional cell.", "The remaining notes are on the crystal's structure and ground state.", "r²SCAN can make the volume of a compound of divalent Eu 5% too small.", "r²SCAN can choose the wrong magnetic order in a metal."], "caution": "The crystal's structure or ground state is in some doubt; see the notes after the results.", "structure": {"cell": {"a": 7.397, "b": 9.492, "c": 4.991, "beta": 101.17}, "sites": [["Eu", "2a", 0, 0, 0], ["Th", "2a", 0, 0.6032, 0], ["Ge", "4c", 0.216, 0.2865, 0.4208], ["O", "2b", 0, 0.2377, 0.5], ["O", "4c", 0.1228, 0.7925, 0.2743], ["O", "4c", 0.2085, 0.4417, 0.2307], ["O", "4c", 0.238, 0.6415, 0.7737]], "relaxed_in": "r²SCAN", "starting_structure": "a calculated one from the Alexandria database"}, "values": {"band_gap_eV": 1.58, "gap_type": "direct", "valence_top_at": "Γ", "conduction_bottom_at": "Γ", "least_direct_gap_eV": 1.58, "band_gap_with_spin_orbit_eV": null}, "ground_state": {"method": "r²SCAN", "program": "our DFT code", "energy_above_hull_meV_per_atom": 64, "band_gap_eV": 0.0, "band_gap_with_spin_orbit_eV": 0.0, "magnetic_order": "ferromagnetic", "kind_of_order_is_decided_in_this_method": false}, "notes_on_the_results": {"notes": ["Both edges belong to the majority spin.", "The valence bands are as high at the zone-boundary point k = (0, 1, 0.5), to within 0.01 eV.", "The structure was relaxed as a metal's, since r²SCAN leaves it no gap.", "The remaining notes are on the crystal's structure and ground state.", "Going by its formulas, the lowest mixture of competing phases holds more trivalent Eu than the crystal does. r²SCAN binds that ion too weakly, and so puts the crystal too low against that mixture.", "The magnetic order is undecided, since the lowest states are too close to rank with confidence.", "r²SCAN puts europium's filled 4f states too high, which often closes a gap, and then makes its magnetic order unreliable. In that functional the crystal's electrons nearly fill whole bands, so the real one may well be a semiconductor.", "Spin–orbit coupling takes the ground state's density of states at the Fermi level from 0.13 to 0.00 per eV per atom."]}, "run_times": {"this_property": ["Our DFT code, HSE06 single point (11 atoms, 96 k-points, spin-polarised): 81 s on 16 vCPUs (Intel Xeon)."]}}